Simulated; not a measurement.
{"formula": "NbTe3O9", "space_group": "Cc", "property": "electric field gradients and quadrupole couplings", "method": {"name": "r²SCAN", "program": "dft", "known_error": "In our tests on 74 crystals, none a known magnet or with a U, 83 quadrupole couplings lay typically 10% from the measured ones, but small ones can be far off, and in four salts with nearly degenerate d orbitals Fe's Mössbauer splittings were mostly 1.6 to 3 times too large."}, "notes": ["The gradients are for atoms at rest. Vzz is the tensor's principal value of largest size. A coupling is the size of eQVzz/h, for the isotope's tabulated quadrupole moment Q (Stone, IAEA, INDC(NDS)-0833, 2021). A site's number counts its element's sites in the structure's order.", "Spin–orbit coupling is left out, which can move the gradients at and beside Te. In our tests it moved some heavy elements' by next to nothing, and Bi's in Bi₂Se₃ by over half.", "The gradients are those of the magnetic state, whose order, uneven filling of the orbitals or slight distortion can give a site a gradient or an asymmetry that the structure's symmetry forbids. Where it makes a site's atoms differ, the largest is given. An NQR line leaves out the hyperfine field of that order, which would split it.", "The remaining notes are on the crystal's structure and ground state.", "r²SCAN can choose the wrong magnetic order, or give one to a crystal that really has none."], "caution": "The crystal's structure or ground state is in some doubt; see the notes after the results.", "structure": {"cell": {"a": 13.608, "b": 7.012, "c": 9.464, "beta": 119.99}, "sites": [["Nb", "4a", 0, 0.2431, 0], ["Te", "4a", 0.0829, 0.2352, 0.4608], ["Te", "4a", 0.2306, 0.4872, 0.8189], ["Te", "4a", 0.3494, 0.0936, 0.0964], ["O", "4a", 0.0056, 0.1853, 0.1881], ["O", "4a", 0.0912, 0.0311, 0.9801], ["O", "4a", 0.1386, 0.3992, 0.0999], ["O", "4a", 0.1999, 0.2432, 0.7016], ["O", "4a", 0.2129, 0.2735, 0.4369], ["O", "4a", 0.3505, 0.3408, 0.0142], ["O", "4a", 0.3579, 0.3973, 0.33], ["O", "4a", 0.4026, 0.0246, 0.4691], ["O", "4a", 0.4912, 0.1243, 0.2821]], "relaxed_in": "r²SCAN", "starting_structure": "a calculated one from the Alexandria database"}, "values": {"sites": {"Nb": {"Vzz_1e21_V_per_m2": -5.2, "asymmetry": 0.22, "Vzz_axis": "at 27° to its shortest bond (to O)", "isotope": "93Nb", "quadrupole_coupling_size_MHz": 40.2, "highest_NQR_line_MHz": 6.68}, "Te1": {"Vzz_1e21_V_per_m2": -45.4, "asymmetry": 0.38}, "Te2": {"Vzz_1e21_V_per_m2": -21.0, "asymmetry": 0.12}, "Te3": {"Vzz_1e21_V_per_m2": -46.0, "asymmetry": 0.17}, "O1": {"Vzz_1e21_V_per_m2": 2.53, "asymmetry": 0.35, "isotope": "17O", "quadrupole_coupling_size_MHz": 1.57, "highest_NQR_line_MHz": 0.459}, "O2": {"Vzz_1e21_V_per_m2": 11.0, "asymmetry": 0.31, "isotope": "17O", "quadrupole_coupling_size_MHz": 6.82, "highest_NQR_line_MHz": 2.01}, "O3": {"Vzz_1e21_V_per_m2": 9.08, "asymmetry": 0.09, "isotope": "17O", "quadrupole_coupling_size_MHz": 5.62, "highest_NQR_line_MHz": 1.68}, "O4": {"Vzz_1e21_V_per_m2": 11.3, "asymmetry": 0.6, "isotope": "17O", "quadrupole_coupling_size_MHz": 6.98, "highest_NQR_line_MHz": 1.97}, "O5": {"Vzz_1e21_V_per_m2": -12.7, "asymmetry": 0.79, "isotope": "17O", "quadrupole_coupling_size_MHz": 7.86, "highest_NQR_line_MHz": 2.15}, "O6": {"Vzz_1e21_V_per_m2": 12.3, "asymmetry": 0.72, "isotope": "17O", "quadrupole_coupling_size_MHz": 7.62, "highest_NQR_line_MHz": 2.11}, "O7": {"Vzz_1e21_V_per_m2": 12.9, "asymmetry": 0.09, "isotope": "17O", "quadrupole_coupling_size_MHz": 8.0, "highest_NQR_line_MHz": 2.39}, "O8": {"Vzz_1e21_V_per_m2": 10.7, "asymmetry": 0.07, "isotope": "17O", "quadrupole_coupling_size_MHz": 6.6, "highest_NQR_line_MHz": 1.98}, "O9": {"Vzz_1e21_V_per_m2": 10.5, "asymmetry": 0.29, "isotope": "17O", "quadrupole_coupling_size_MHz": 6.5, "highest_NQR_line_MHz": 1.92}}}, "ground_state": {"method": "r²SCAN", "program": "dft", "energy_above_hull_meV_per_atom": 99, "magnetic_order": "antiferromagnetic"}, "notes_on_the_results": {"notes": ["By Löwdin's projections, Nb's d orbitals hold 3.01 electrons, and dxy + dx²−y² − (dxz + dyz)/2 − dz² is −0.10, with z along the axis of Vzz. These counts move charge from anions to cations, so they compare only between sites with like neighbours, and to about 0.03 electron. A positive imbalance makes Vzz more positive, but uneven p orbitals, which aren't counted, often outweigh it.", "The remaining notes are on the crystal's structure and ground state.", "Where a spin is spread over several atoms, as here, the gap in r²SCAN was typically about half of HSE06's in our tests.", "By the formula's charges, its Te has a partly filled s shell, so in the real crystal those ions may split into two valences, and have no moments. In our tests the lowest forms of BaBiO₃, SrBiO₃ and BiO₂ had two Bi sites and no moments."]}, "run_times": {"this_property": ["r²SCAN single point with electric field gradients (26 atoms, 108 k-points, spin-polarised): 2.1 min on 16 vCPUs (AMD EPYC).", "r²SCAN single point (26 atoms, 108 k-points, spin-polarised): 2.4 min on 16 vCPUs (AMD EPYC).", "Together these used 72 vCPU-minutes."]}}